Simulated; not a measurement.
{"formula": "CdAl4S7", "space_group": "Pmn2_1", "property": "relaxed structure and formation energy", "method": {"name": "r²SCAN+rVV10", "program": "dft"}, "notes": ["A learned potential took the relaxation's first steps, and DFT finished it. No distortion of lower symmetry was looked for, except any that an order of spins or orbitals brings, so the crystal may be unstable against one.", "The hull is built from a list of measured and predicted phases of these elements, in the same method. Most of those were relaxed by a learned potential and then loosely by DFT, which in a few left the potential's cell as it was.", "A label such as Al1 counts that element's sites, in the structure's order.", "The formation energy is relative to hcp Cd, fcc Al and orthorhombic S₈.", "Our list of phases has no other structure of this formula, so none was compared.", "The gap in r²SCAN+rVV10 is typically 20 to 30% too narrow, by our tests."], "structure": {"cell": {"a": 15.291, "b": 6.458, "c": 6.088}, "sites": [["Cd", "2a", 0, 0.1551, 0], ["Al", "4b", 0.125, 0.6701, 0.0885], ["Al", "4b", 0.2429, 0.8281, 0.5597], ["S", "2a", 0, 0.7832, 0.9252], ["S", "4b", 0.119, 0.6999, 0.4455], ["S", "4b", 0.1371, 0.3465, 0.9447], ["S", "4b", 0.2426, 0.8386, 0.9378]], "relaxed_in": "r²SCAN+rVV10", "before_relaxation": {"source": "a calculated one from the Alexandria database", "space_group": "Pmn2_1", "cell": {"a": 15.49, "b": 6.542, "c": 6.172}, "sites": [["Cd", "2a", 0, 0.1567, 0], ["Al", "4b", 0.1251, 0.6727, 0.0903], ["Al", "4b", 0.2438, 0.8283, 0.5588], ["S", "2a", 0, 0.7843, 0.9294], ["S", "4b", 0.1206, 0.7025, 0.4449], ["S", "4b", 0.1369, 0.3492, 0.9495], ["S", "4b", 0.2408, 0.8414, 0.9356]]}}, "values": {"formation_energy_eV_per_atom": -1.109, "energy_above_hull_meV_per_atom": 89, "cohesive_energy_eV_per_atom": 4.26, "band_gap_eV": 3.11, "gap_is_direct": false, "least_direct_gap_eV": 3.22, "density_g_per_cm3": 2.46, "volume_Å3_per_atom": 25.05, "magnetic_order": "none", "dimensions_of_bonding": 3, "is_polar": true, "nearest_neighbours_Å": {"Al–S": 2.18, "Cd–S": 2.44}, "neighbours": {"Cd": "3 S (1 at 2.44 and 2 at 2.46 Å) [CdS₃, with angles of 117 and 118°]", "Al1 and Al2": "4 S at 2.18 to 2.30 Å [AlS₄ tetrahedron, angles 101 to 118°]", "S1 and S3": "2 Al at 2.26 to 2.27 Å and 1 Cd at 2.44 to 2.46 Å", "S2": "2 Al at 2.18 Å (108° apart)", "S4": "3 Al (2 at 2.29 and 1 at 2.30 Å)"}, "shortest_distances_of_other_pairs_Å": {"Al–Al": 3.54, "Cd–Al": 3.71}, "lowest_mixture_of_other_formulas": [{"formula": "CdAl2S4", "space_group": "I-4", "share_of_atoms": 0.583, "formation_energy_eV_per_atom": -1.154, "structure_is_from": "the Materials Project"}, {"formula": "Al2S3", "space_group": "I4_1/amd", "share_of_atoms": 0.417, "formation_energy_eV_per_atom": -1.26, "structure_is_from": "the Materials Project"}], "energy_above_that_mixture_meV_per_atom": 89}, "notes_on_the_results": {"notes": ["Through its 3 S, Cd shares corners with 6 Al. Through its 4 S, Al1 shares corners with 2 Cd and 5 Al (Al–S–Al 108 to 114°). Through its 4 S, Al2 shares corners with 1 Cd and 6 Al (Al–S–Al 108 to 114°).", "No moments survive from a start with parallel spins.", "The band gap is indirect, from the zone-boundary point k = (0.5, 0.5, 0.5) to Γ. The least direct gap lies at Γ. Here k is in the reciprocal axes of the conventional cell."], "on_the_method": {"known_error": "On compounds with a large volume per atom in our tests, it missed measured formation enthalpies by 0.06 eV per atom and volumes by 1.7% on average. Its competing phases and elements may have used any of our builds. Put on one zero, their energies agreed within 0.13 meV per atom in nine of ten, but about one magnetic run in fifty ended in another state."}}, "run_times": {"relaxation_and_ground_state": ["The learned potential PET-MAD, first guess at the structure, which DFT may not use (24 atoms): 18 s on 4 vCPUs (AMD EPYC).", "r²SCAN+rVV10 single point, 2 runs (24 atoms): 15 s (18 k-points, spin-polarised) and 22 s (60 k-points) on 16 vCPUs (Intel Xeon).", "r²SCAN+rVV10 relaxation (24 atoms, 18 k-points, 6 steps): 16 s on 16 vCPUs (Intel Xeon).", "r²SCAN+rVV10 single point with band energies, 3 runs (24 atoms, 18 k-points): from 10 s (bands at 7 k-points) to 17 s (bands at 48 k-points) on 16 vCPUs, summing to 39 s.", "Together these used 26 vCPU-minutes."]}}